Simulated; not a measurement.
{"material": "TaNi₂Ga on Si(110)", "family": "metallic compounds on silicon and germanium", "design": {"semiconductor": "Si", "face": "(110)", "contact": "TaNi2Ga"}, "name": "TaNi₂Ga on Si(110)", "semiconductor": "Si", "semiconductor_face": "(110)", "contact": "TaNi2Ga", "contact_structure": "relaxed from COD 1522471", "contact_space_group": "Fm-3m", "spin": "none, so any magnetic order is left out", "terminating_element": null, "segregated_element": null, "method": "Periodic cells of alternating semiconductor and contact, each with two interfaces and its own orientation of the contact, which takes the strain. The learned potential PET-MAD chose each cell's endings and arrangement. Our DFT code then relaxed all but the semiconductor's middle in r²SCAN (PAW, 480 eV). A barrier joins r²SCAN's Fermi level to the bulk's HSE06 band edges through the electrostatic potential in that middle, with spin–orbit coupling in the valence edge. It and the interface energy are means of the cell's two interfaces. The interface energy is against the bulk semiconductor and the strained contact, whose strain energy is the learned potential's, at the chemical potentials given, and against the pure element for any added atoms. A relaxation has settled once its forces are under 0.12 eV/Å and the next step promises under 0.03 eV, or once they are under 0.35 eV/Å and two steps have gained under 0.03 eV.", "check_against_measurements": {"summary": "This method failed its comparison with measurements on such contacts. Against published barriers of 12 compound contacts on Si and Ge, half of them sputtered nitrides and most with one reading, it was 0.30 eV off (root mean square). The difference between two contacts was 0.36 eV off, which is worse than the 0.26 eV of predicting none, and had the right sign in only 7 of 18 pairs that differ by 0.2 eV or more. Three of the nitrides, including the worst miss, had an amorphous layer at the interface, which the calculation lacks, but it fails without them too. SiGe and interface energies are unchecked. So these values are this method's, and aren't known to be a real contact's.", "properties": {}}, "notes": ["every interface is clean and at 0 K; the search lets the outer 3 to 4 Å of each crystal mix, which for a reactive metal can take up most or all of the contact, as that may be only 11 Å thick", "the search is short and can miss the lowest arrangement, and the barriers have no image lowering or band bending", "the k-mesh is shifted to leave out the zone's centre, so states at a band's very edge aren't sampled; a negative barrier means that the Fermi level lies in the band, and its size is rough", "VASP supplied the band edges' small steps from the k-mesh to the true extrema, and the spin–orbit shift"], "caution": "Some of these results are doubtful; see the notes after them.", "electron_barrier_eV": 0.45, "hole_barrier_eV": 0.67, "hse06_band_gap_eV": 1.12, "interface_energy_J_per_m2": 0.44, "values_are": "means over the cells", "cells_without_a_result": 0, "barrier_standard_error_eV": 0.14, "barrier_standard_error_is": "from the 0.14 eV by which such a contact's cells usually scatter", "chemical_potentials_against_the_elements_eV": {"Si": 0.0, "Ta": -0.49, "Ni": -0.25, "Ga": -0.49}, "cells": [{"contact_face": "(100)", "contact_strains_percent": [2.7, -3.2], "area_angstrom2": 104.6, "formula": "Ga24Ni63Si129Ta25", "electron_barrier_eV": 0.45, "hole_barrier_eV": 0.67, "interface_energy_J_per_m2": 0.44, "depth_of_the_deepest_atom_whose_bonding_differs_from_the_bulks_angstrom": 3.9, "k_mesh": [4, 2, 1], "largest_force_eV_per_angstrom": 0.093, "relaxation_settled": true, "thickest_mixed_layer_angstrom": 3.1, "contact_atoms": 112, "contact_atoms_over_3.6_angstrom_from_the_semiconductors": 62, "structure_from_the_learned_potential": {"lattice_angstrom": [[-7.693, 5.44, 0.0], [-3.846, -10.879, 0.0], [-1.329, -5.116, 37.617]], "species": ["Ni", "Ni", "Ni", "Ni", "Ni", "Ni", "Ni", "Ni", "Ni", "Ni", "Ni", "Ni", "Ga", "Ta", "Ga", "Ta", "Ga", "Ta", "Ta", "Ga", "Ga", "Ga", "Ta", "Ta", "Ni", "Ni", "Ni", "Ni", "Ni", "Ni", "Ni", "Ni", "Ni", "Si", "Ni", "Ni", "Ni", "Si", "Si", "Ni", "Si", "Si", "Si", "Si", "Si", "Si", "Ni", "Si", "Si", "Si", "Si", "Si", "Si", "Si", "Si", "Si", "Si", "Si", "Si", "Si", "Si", "Si", "Si", "Si", "Si", "Si", "Si", "Si", "Si", "Si", "Si", "Si", "Si", "Si", "Si", "Si", "Si", "Si", "Si", "Si", "Si", "Si", "Si", "Si", "Si", "Si", "Si", "Si", "Si", "Si", "Si", "Si", "Si", "Si", "Si", "Si", "Si", "Si", "Si", "Si", "Si", "Si", "Si", "Si", "Si", "Si", "Si", "Si", "Si", "Si", "Si", "Si", "Si", "Si", "Si", "Si", "Si", "Si", "Si", "Si", "Si", "Si", "Si", "Si", "Si", "Si", "Si", "Si", "Si", "Si", "Si", "Si", "Si", "Si", "Si", "Si", "Si", "Si", "Si", "Si", "Si", "Si", "Si", "Si", "Si", "Si", "Si", "Si", "Si", "Si", "Si", "Ni", "Si", "Si", "Si", "Si", "Si", "Si", "Si", "Si", "Si", "Si", "Si", "Ta", "Si", "Si", "Si", "Ni", "Si", "Ni", "Si", "Ni", "Ni", "Ni", "Ni", "Ni", "Ni", "Ni", "Ni", "Ni", "Ni", "Ta", "Ta", "Ga", "Ta", "Ga", "Ta", "Ta", "Ga", "Ta", "Ga", "Ga", "Ga", "Ni", "Ni", "Ni", "Ni", "Ni", "Ni", "Ni", "Ni", "Ni", "Ni", "Ni", "Ni", "Ta", "Ta", "Ta", "Ta", "Ta", "Ta", "Ga", "Ga", "Ga", "Ga", "Ga", "Ga", "Ni", "Ni", "Ni", "Ni", "Ni", "Ni", "Ni", "Ni", "Ni", "Ni", "Ni", "Ni", "Ta", "Ta", "Ta", "Ta", "Ta", "Ta", "Ga", "Ga", "Ga", "Ga", "Ga", "Ga"], "cartesian_positions_angstrom": [[-2.632, -0.102, -15.783], [-6.515, -1.925, -15.833], [-8.527, -7.336, -15.777], [-10.698, -3.72, -15.446], [-4.548, -5.48, -15.454], [-8.859, 1.505, -15.417], [-5.656, 0.755, -15.857], [-7.525, -4.792, -15.685], [-5.555, -8.56, -15.68], [-7.804, 4.841, -15.454], [-3.63, -2.959, -15.699], [-9.676, -0.969, -15.428], [-7.488, -0.2, -14.426], [-4.56, -0.975, -14.334], [-5.672, -3.681, -14.306], [-6.555, -6.703, -14.317], [-3.811, 1.644, -14.396], [-8.535, -2.927, -14.316], [-6.77, 2.764, -14.508], [-1.814, -1.93, -14.215], [-3.832, -7.38, -14.055], [-9.706, -5.475, -13.987], [-2.89, -4.623, -13.671], [-4.92, -9.991, -13.663], [-8.624, -7.444, -13.058], [-5.79, 0.914, -13.013], [-7.555, -4.847, -12.93], [-6.532, -1.81, -12.76], [-8.211, 1.581, -12.858], [-5.119, -5.6, -12.705], [-9.12, -1.078, -12.756], [-4.055, -2.496, -12.504], [-10.461, -3.431, -12.464], [-2.566, -0.681, -12.145], [-5.167, -8.052, -11.928], [-8.13, 4.066, -11.985], [-3.373, 1.414, -11.966], [-5.914, -3.709, -11.644], [-8.327, -2.948, -11.613], [-9.709, -5.779, -11.451], [-4.929, -0.603, -11.552], [-7.021, -6.812, -11.576], [-3.392, -6.658, -11.544], [-7.478, -0.106, -11.576], [-6.345, 2.707, -11.564], [-2.027, -3.0, -11.474], [-3.81, -4.351, -11.018], [-5.652, -9.337, -10.064], [-0.029, -0.104, -10.063], [-9.419, -4.096, -9.853], [-3.946, 0.306, -9.641], [-7.613, -5.64, -9.598], [-5.867, 1.652, -9.47], [-5.66, -4.312, -9.403], [-2.015, -4.05, -9.36], [-7.695, 0.219, -9.328], [-3.7, -5.712, -9.328], [-5.783, -8.288, -7.831], [-7.71, 4.247, -7.83], [-9.558, -2.878, -7.765], [-3.873, -1.216, -7.752], [-5.718, -2.696, -7.705], [-7.692, -1.426, -7.686], [-7.644, -6.854, -7.63], [-1.947, -2.542, -7.628], [-5.821, 2.892, -7.561], [-3.819, -7.046, -7.512], [-5.726, -4.063, -5.773], [-5.814, 1.382, -5.759], [-1.922, -4.041, -5.784], [-5.784, -9.521, -5.802], [-9.579, -4.128, -5.772], [-3.882, 0.036, -5.764], [-7.63, -5.445, -5.758], [-0.011, 0.018, -5.799], [-3.819, -5.454, -5.758], [-7.716, -0.012, -5.777], [-3.846, -1.36, -3.846], [-7.693, -6.8, -3.846], [-7.693, 4.08, -3.846], [-3.846, -6.8, -3.846], [-7.693, -1.36, -3.846], [-5.77, -8.159, -3.846], [-5.77, -2.72, -3.846], [-9.616, -2.72, -3.846], [-1.923, -2.72, -3.846], [-5.77, 2.72, -3.846], [-5.77, -9.519, -1.923], [-5.77, -4.08, -1.923], [-9.616, -4.08, -1.923], [-1.923, -4.08, -1.923], [-5.77, 1.36, -1.923], [-3.846, -5.44, -1.923], [-3.846, 0.0, -1.923], [-7.693, 0.0, -1.923], [0.0, 0.0, -1.923], [-7.693, -5.44, -1.923], [-3.846, -6.8, 0.0], [-3.846, -1.36, 0.0], [-7.693, -1.36, 0.0], [-7.693, 4.08, 0.0], [-7.693, -6.8, 0.0], [-1.923, -2.72, 0.0], [-5.77, -8.159, 0.0], [-5.77, 2.72, 0.0], [-9.616, -2.72, 0.0], [-5.77, -2.72, 0.0], [-1.923, -4.08, 1.923], [-5.77, -9.519, 1.923], [-5.77, 1.36, 1.923], [-9.616, -4.08, 1.923], [-5.77, -4.08, 1.923], [0.0, 0.0, 1.923], [-3.846, -5.44, 1.923], [-7.693, -5.44, 1.923], [-7.693, 0.0, 1.923], [-3.846, 0.0, 1.923], [-7.693, 4.08, 3.846], [-3.846, -6.8, 3.846], [-7.693, -6.8, 3.846], [-7.693, -1.36, 3.846], [-3.846, -1.36, 3.846], [-9.616, -2.72, 3.846], [-1.923, -2.72, 3.846], [-5.77, -2.72, 3.846], [-5.77, 2.72, 3.846], [-5.77, -8.159, 3.846], [-9.602, -4.063, 5.818], [-1.926, -4.083, 5.767], [-5.743, -4.075, 5.778], [-5.795, 1.344, 5.746], [-5.806, -9.563, 5.731], [-7.707, -0.036, 5.811], [-0.003, 0.021, 5.743], [-3.889, -0.021, 5.799], [-7.668, -5.402, 5.741], [-3.83, -5.447, 5.762], [-5.795, 2.809, 7.568], [-3.798, -6.877, 7.628], [-5.715, -8.185, 7.602], [-7.76, 4.081, 7.621], [-7.705, -6.793, 7.612], [-1.991, -2.698, 7.668], [-5.754, -2.722, 7.719], [-7.683, -1.384, 7.794], [-3.884, -1.335, 7.772], [-9.588, -2.78, 7.83], [-5.726, 1.568, 9.507], [-0.053, -0.034, 9.554], [-7.65, 0.23, 9.518], [-2.03, -4.101, 9.542], [-6.564, -7.419, 9.533], [-7.676, -5.386, 9.572], [-3.839, -5.645, 9.592], [-2.008, 1.269, 9.61], [-5.64, -4.085, 9.629], [-3.943, 0.016, 9.726], [-9.733, -4.066, 9.876], [-8.1, 4.01, 11.403], [-5.894, 2.741, 11.586], [-3.2, -6.745, 11.632], [-6.355, -8.321, 11.598], [-2.033, -3.147, 11.68], [-6.06, -5.806, 11.62], [-7.112, 0.131, 11.788], [-8.625, -5.308, 11.856], [-5.274, -3.366, 11.846], [-9.958, -3.425, 12.105], [-3.508, -0.308, 12.135], [-1.304, 0.649, 12.15], [-8.409, -1.818, 12.597], [-9.31, 0.215, 12.589], [-7.338, -3.743, 12.895], [-7.693, 2.128, 12.923], [-8.081, -7.371, 12.906], [-3.608, -2.427, 13.047], [-6.633, 4.681, 12.986], [-4.662, -7.767, 13.03], [-5.294, 1.018, 13.064], [-6.058, -1.53, 12.938], [-4.092, -5.127, 13.165], [-1.479, -1.301, 13.966], [-2.896, 1.689, 14.125], [-3.777, -9.694, 14.195], [-2.717, -6.972, 14.424], [-6.008, -6.227, 14.409], [-8.731, -5.23, 14.534], [-7.314, 0.134, 14.524], [-2.335, -4.192, 14.583], [-5.298, -3.457, 14.617], [-4.385, -0.747, 14.618], [-5.978, 2.915, 14.535], [-7.902, -2.643, 14.95], [-8.098, 2.331, 15.576], [-7.742, -7.332, 15.703], [-4.204, -5.331, 15.944], [-2.271, 0.099, 15.958], [-4.875, -7.982, 15.631], [-6.127, -1.551, 16.247], [-7.116, 4.79, 15.724], [-9.936, -3.552, 16.077], [-3.13, -2.409, 15.886], [-5.105, 1.115, 15.867], [-6.879, -4.633, 16.24], [-8.819, -0.817, 16.318], [-2.177, -4.304, 17.405], [-7.926, -2.725, 17.664], [-5.957, -6.498, 17.478], [-4.23, -9.771, 17.336], [-6.042, 2.935, 17.351], [-4.164, -0.687, 17.524], [-8.931, -5.402, 17.438], [-3.24, 1.912, 17.46], [-1.172, -1.64, 17.336], [-7.002, 0.377, 17.45], [-4.994, -3.456, 17.507], [-3.157, -7.076, 17.424], [-7.905, 2.129, 18.919], [-6.115, -1.405, 18.987], [-4.151, -5.384, 18.929], [-10.06, -3.554, 18.776], [-8.097, -7.143, 19.056], [-2.138, 0.064, 18.833], [-6.865, -4.648, 18.943], [-4.829, -8.04, 19.134], [-7.073, 4.687, 18.92], [-5.23, 1.164, 19.131], [-3.009, -2.423, 18.943], [-8.808, -0.692, 18.891], [-2.928, -7.148, 20.533], [-9.023, -5.175, 20.401], [-3.063, 1.913, 20.396], [-1.238, -1.604, 20.555], [-7.137, 0.272, 20.612], [-5.026, -3.42, 20.331], [-6.128, 2.975, 20.541], [-4.034, -0.738, 20.431], [-2.189, -4.345, 20.242], [-7.903, -2.55, 20.367], [-5.906, -6.266, 20.451], [-4.107, -9.89, 20.483]]}, "structure_relaxed_in_r2scan": {"lattice_angstrom": [[-7.693, 5.44, 0.0], [-3.846, -10.879, 0.0], [-1.295, -5.183, 37.599]], "species": ["Ni", "Ni", "Ni", "Ni", "Ni", "Ni", "Ni", "Ni", "Ni", "Ni", "Ni", "Ni", "Ga", "Ta", "Ga", "Ta", "Ga", "Ta", "Ta", "Ga", "Ga", "Ga", "Ta", "Ta", "Ni", "Ni", "Ni", "Ni", "Ni", "Ni", "Ni", "Ni", "Ni", "Si", "Ni", "Ni", "Ni", "Si", "Si", "Ni", "Si", "Si", "Si", "Si", "Si", "Si", "Ni", "Si", "Si", "Si", "Si", "Si", "Si", "Si", "Si", "Si", "Si", "Si", "Si", "Si", "Si", "Si", "Si", "Si", "Si", "Si", "Si", "Si", "Si", "Si", "Si", "Si", "Si", "Si", "Si", "Si", "Si", "Si", "Si", "Si", "Si", "Si", "Si", "Si", "Si", "Si", "Si", "Si", "Si", "Si", "Si", "Si", "Si", "Si", "Si", "Si", "Si", "Si", "Si", "Si", "Si", "Si", "Si", "Si", "Si", "Si", "Si", "Si", "Si", "Si", "Si", "Si", "Si", "Si", "Si", "Si", "Si", "Si", "Si", "Si", "Si", "Si", "Si", "Si", "Si", "Si", "Si", "Si", "Si", "Si", "Si", "Si", "Si", "Si", "Si", "Si", "Si", "Si", "Si", "Si", "Si", "Si", "Si", "Si", "Si", "Si", "Si", "Si", "Si", "Si", "Si", "Ni", "Si", "Si", "Si", "Si", "Si", "Si", "Si", "Si", "Si", "Si", "Si", "Ta", "Si", "Si", "Si", "Ni", "Si", "Ni", "Si", "Ni", "Ni", "Ni", "Ni", "Ni", "Ni", "Ni", "Ni", "Ni", "Ni", "Ta", "Ta", "Ga", "Ta", "Ga", "Ta", "Ta", "Ga", "Ta", "Ga", "Ga", "Ga", "Ni", "Ni", "Ni", "Ni", "Ni", "Ni", "Ni", "Ni", "Ni", "Ni", "Ni", "Ni", "Ta", "Ta", "Ta", "Ta", "Ta", "Ta", "Ga", "Ga", "Ga", "Ga", "Ga", "Ga", "Ni", "Ni", "Ni", "Ni", "Ni", "Ni", "Ni", "Ni", "Ni", "Ni", "Ni", "Ni", "Ta", "Ta", "Ta", "Ta", "Ta", "Ta", "Ga", "Ga", "Ga", "Ga", "Ga", "Ga"], "cartesian_positions_angstrom": [[-2.631, -0.059, -15.794], [-6.496, -1.926, -15.716], [-8.56, -7.336, -15.723], [-10.736, -3.668, -15.432], [-4.606, -5.466, -15.561], [-8.852, 1.528, -15.464], [-5.673, 0.811, -15.773], [-7.443, -4.648, -15.666], [-5.596, -8.48, -15.663], [-7.752, 4.837, -15.494], [-3.633, -2.915, -15.671], [-9.731, -0.944, -15.458], [-7.523, -0.165, -14.398], [-4.537, -0.936, -14.304], [-5.621, -3.682, -14.283], [-6.612, -6.61, -14.295], [-3.759, 1.684, -14.347], [-8.586, -2.865, -14.3], [-6.769, 2.787, -14.423], [-1.782, -1.909, -14.28], [-3.9, -7.331, -14.097], [-9.674, -5.445, -14.021], [-2.899, -4.605, -13.733], [-4.872, -10.036, -13.673], [-8.62, -7.425, -13.038], [-5.781, 0.919, -12.99], [-7.58, -4.738, -12.902], [-6.549, -1.858, -12.772], [-8.236, 1.552, -12.837], [-5.127, -5.576, -12.704], [-9.162, -1.022, -12.718], [-4.05, -2.536, -12.527], [-10.474, -3.345, -12.517], [-2.558, -0.726, -12.228], [-5.227, -8.057, -11.955], [-8.141, 4.006, -11.933], [-3.374, 1.331, -11.951], [-5.898, -3.695, -11.624], [-8.345, -2.906, -11.602], [-9.754, -5.732, -11.48], [-4.927, -0.653, -11.568], [-7.024, -6.74, -11.585], [-3.462, -6.693, -11.554], [-7.425, -0.138, -11.591], [-6.33, 2.715, -11.541], [-2.038, -3.022, -11.478], [-3.775, -4.407, -11.014], [-5.657, -9.353, -10.078], [-0.056, -0.132, -10.054], [-9.404, -4.088, -9.854], [-3.978, 0.314, -9.652], [-7.614, -5.626, -9.59], [-5.88, 1.67, -9.443], [-5.656, -4.314, -9.386], [-2.027, -4.064, -9.349], [-7.702, 0.213, -9.339], [-3.712, -5.718, -9.297], [-5.808, -8.291, -7.84], [-7.716, 4.266, -7.821], [-9.562, -2.876, -7.764], [-3.871, -1.193, -7.753], [-5.704, -2.682, -7.709], [-7.69, -1.425, -7.683], [-7.658, -6.846, -7.624], [-1.955, -2.54, -7.629], [-5.837, 2.904, -7.532], [-3.833, -7.063, -7.498], [-5.732, -4.052, -5.781], [-5.821, 1.376, -5.757], [-1.932, -4.042, -5.788], [-5.781, -9.515, -5.803], [-9.576, -4.128, -5.772], [-3.877, 0.05, -5.757], [-7.63, -5.44, -5.751], [-0.01, 0.022, -5.786], [-3.834, -5.451, -5.758], [-7.726, -0.01, -5.774], [-3.846, -1.36, -3.846], [-7.693, -6.8, -3.846], [-7.693, 4.08, -3.846], [-3.846, -6.8, -3.846], [-7.693, -1.36, -3.846], [-5.77, -8.159, -3.846], [-5.77, -2.72, -3.846], [-9.616, -2.72, -3.846], [-1.923, -2.72, -3.846], [-5.77, 2.72, -3.846], [-5.77, -9.519, -1.923], [-5.77, -4.08, -1.923], [-9.616, -4.08, -1.923], [-1.923, -4.08, -1.923], [-5.77, 1.36, -1.923], [-3.846, -5.44, -1.923], [-3.846, 0.0, -1.923], [-7.693, 0.0, -1.923], [0.0, 0.0, -1.923], [-7.693, -5.44, -1.923], [-3.846, -6.8, 0.0], [-3.846, -1.36, 0.0], [-7.693, -1.36, 0.0], [-7.693, 4.08, 0.0], [-7.693, -6.8, 0.0], [-1.923, -2.72, 0.0], [-5.77, -8.159, 0.0], [-5.77, 2.72, 0.0], [-9.616, -2.72, 0.0], [-5.77, -2.72, 0.0], [-1.923, -4.08, 1.923], [-5.77, -9.519, 1.923], [-5.77, 1.36, 1.923], [-9.616, -4.08, 1.923], [-5.77, -4.08, 1.923], [0.0, 0.0, 1.923], [-3.846, -5.44, 1.923], [-7.693, -5.44, 1.923], [-7.693, 0.0, 1.923], [-3.846, 0.0, 1.923], [-7.693, 4.08, 3.846], [-3.846, -6.8, 3.846], [-7.693, -6.8, 3.846], [-7.693, -1.36, 3.846], [-3.846, -1.36, 3.846], [-9.616, -2.72, 3.846], [-1.923, -2.72, 3.846], [-5.77, -2.72, 3.846], [-5.77, 2.72, 3.846], [-5.77, -8.159, 3.846], [-9.606, -4.058, 5.818], [-1.924, -4.082, 5.766], [-5.743, -4.074, 5.771], [-5.784, 1.349, 5.753], [-5.805, -9.557, 5.74], [-7.701, -0.03, 5.813], [-0.003, 0.018, 5.744], [-3.878, -0.023, 5.798], [-7.667, -5.388, 5.731], [-3.827, -5.443, 5.756], [-5.762, 2.822, 7.575], [-3.802, -6.868, 7.623], [-5.722, -8.178, 7.603], [-7.744, 4.076, 7.621], [-7.676, -6.759, 7.603], [-1.976, -2.708, 7.67], [-5.748, -2.728, 7.708], [-7.674, -1.377, 7.796], [-3.872, -1.344, 7.772], [-9.587, -2.768, 7.823], [-5.704, 1.575, 9.511], [-0.058, -0.035, 9.536], [-7.63, 0.237, 9.524], [-2.026, -4.109, 9.546], [-6.586, -7.428, 9.535], [-7.685, -5.364, 9.587], [-3.848, -5.663, 9.604], [-2.009, 1.264, 9.605], [-5.624, -4.055, 9.648], [-3.936, -0.008, 9.737], [-9.753, -4.04, 9.873], [-8.124, 4.034, 11.407], [-5.901, 2.73, 11.599], [-3.17, -6.751, 11.636], [-6.297, -8.325, 11.597], [-1.984, -3.17, 11.69], [-6.077, -5.818, 11.633], [-7.151, 0.099, 11.807], [-8.61, -5.27, 11.853], [-5.261, -3.376, 11.862], [-9.962, -3.415, 12.112], [-3.482, -0.353, 12.143], [-1.334, 0.652, 12.185], [-8.399, -1.838, 12.619], [-9.313, 0.172, 12.614], [-7.32, -3.739, 12.927], [-7.675, 2.115, 12.91], [-8.048, -7.41, 12.861], [-3.588, -2.483, 13.052], [-6.557, 4.668, 12.922], [-4.63, -7.771, 13.027], [-5.272, 0.985, 13.042], [-6.038, -1.525, 12.937], [-4.064, -5.16, 13.156], [-1.457, -1.312, 13.927], [-2.905, 1.692, 14.145], [-3.775, -9.708, 14.203], [-2.717, -7.006, 14.446], [-5.97, -6.252, 14.442], [-8.699, -5.233, 14.521], [-7.301, 0.136, 14.542], [-2.293, -4.224, 14.609], [-5.292, -3.508, 14.6], [-4.314, -0.771, 14.596], [-5.948, 2.907, 14.509], [-7.883, -2.628, 14.945], [-8.055, 2.338, 15.592], [-7.746, -7.324, 15.728], [-4.142, -5.317, 15.996], [-2.215, 0.058, 15.931], [-4.883, -7.992, 15.702], [-6.044, -1.568, 16.15], [-7.141, 4.756, 15.703], [-9.9, -3.575, 16.054], [-3.17, -2.476, 15.914], [-5.056, 1.093, 15.851], [-6.876, -4.582, 16.26], [-8.818, -0.795, 16.313], [-2.125, -4.318, 17.446], [-7.924, -2.676, 17.656], [-5.95, -6.42, 17.505], [-4.166, -9.84, 17.338], [-6.021, 2.911, 17.328], [-4.119, -0.684, 17.504], [-8.901, -5.407, 17.42], [-3.152, 1.922, 17.393], [-1.182, -1.668, 17.389], [-6.927, 0.304, 17.456], [-5.011, -3.459, 17.51], [-3.11, -7.112, 17.447], [-7.832, 2.067, 18.908], [-6.036, -1.467, 19.022], [-4.063, -5.331, 18.916], [-10.014, -3.622, 18.802], [-8.07, -7.175, 18.987], [-2.119, 0.1, 18.864], [-6.904, -4.586, 18.994], [-4.833, -8.059, 19.057], [-6.991, 4.657, 18.917], [-5.153, 1.16, 19.08], [-3.129, -2.507, 18.956], [-8.728, -0.64, 18.938], [-2.939, -7.166, 20.447], [-8.958, -5.245, 20.414], [-3.036, 1.944, 20.358], [-1.212, -1.663, 20.47], [-7.024, 0.27, 20.604], [-5.038, -3.46, 20.382], [-6.066, 2.958, 20.526], [-4.026, -0.735, 20.442], [-2.133, -4.349, 20.291], [-7.915, -2.555, 20.399], [-5.883, -6.268, 20.442], [-4.076, -9.902, 20.442]]}}], "notes_on_the_results": {"notes": ["the chemical potentials given are in the middle of the range that the two crystals allow; the search could add or remove atoms at those, as if from a reservoir, and the interface energy includes what that gained; had the two crystals been their only source, with pure elements left over, the same cells would give about 1.0 J/m², or less if those elements reacted in turn", "in its cell the two crystals have mixed, so the interface isn't abrupt: the barrier there is that of the mixed layer found, and not of the contact's own crystal and face, and the interface energy includes the heat of that reaction, as far as this thin cell and short search let it go"]}, "run_times": ["structure search with the learned potential PET-MAD, 3 runs (183 to 241 atoms): 930 to 1,149 s each on 16 vCPUs (AMD EPYC).", "r²SCAN relaxation in our DFT code (241 atoms): 850 s on 16 vCPUs (Intel Xeon).", "r²SCAN single point in our DFT code (241 atoms): 460 s on 60 vCPUs (AMD EPYC)."]}